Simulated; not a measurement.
{"formula": "BaIn(BF4)F2", "space_group": "P1", "property": "Seebeck coefficient against doping and temperature", "of": {"carriers": "electrons"}, "method": {"name": "Boltzmann equation at a constant relaxation time, on r²SCAN's bands with spin–orbit coupling", "program": "The DFT code and BoltzTraP2 26.3.1", "known_error": "In our only tests with gaps over 1 eV in r²SCAN, on three oxides and TiCoSb, whose gaps reach 2.2 eV, it fell short of all 14 measured coefficients, typically by a third."}, "notes": ["BoltzTraP2 interpolated the bands from 262 k-points that symmetry leaves distinct, and misses further points near the edges by about 1 meV.", "Each mass is that of one parabolic band with as many electrons and the same conductivity or Seebeck coefficient.", "The values without an axis are for grains of all orientations side by side. In so low a symmetry the axes are the conductivity's principal ones, which are found anew at each doping and temperature.", "While one sign of carrier conducts, the coefficient depends on how the relaxation time changes with energy, and not on its length. The second set of values has scattering in proportion to the density of states, which in doped crystals missed measurements by more, nearly always falling short, and sometimes had the wrong sign.", "Doping only moves the Fermi level in the static crystal's bands, which is crude at 10²¹ per cm³. Phonon drag and polarons are left out, and whether the crystal can be so doped or so heated isn't calculated.", "The remaining notes are on the crystal's structure and ground state.", "The gap of a halide in r²SCAN is typically 25 to 35% too narrow, by our tests."], "caution": "Some of these results are doubtful; see the notes after them.", "values": {"net_doping_per_cm3": [1e+18, 1e+19, 1e+20, 1e+21], "seebeck_coefficient_microvolt_per_K": {"300 K": [-477, -282, -112, -40], "600 K": [-572, -374, -189, -78], "900 K": [-637, -439, -249, -109]}, "seebeck_coefficient_with_scattering_by_density_of_states_microvolt_per_K": {"300 K": [-426, -233, -74, 22], "600 K": [-513, -316, -132, 9], "900 K": [-564, -367, -175, -15]}, "seebeck_coefficient_by_axis_microvolt_per_K": {"best conducting": {"300 K": [-478, -283, -113, -44], "600 K": [-572, -375, -189, -91], "900 K": [-636, -438, -249, -123]}, "second": {"300 K": [-478, -283, -113, -42], "600 K": [-575, -378, -194, -72], "900 K": [-644, -447, -256, -101]}, "third": {"300 K": [-476, -280, -110, -32], "600 K": [-566, -369, -182, -65], "900 K": [-627, -429, -238, -94]}}, "conductivity_over_relaxation_time_1e18_per_ohm_m_s": {"300 K": [0.031, 0.31, 2.9, 21], "600 K": [0.029, 0.28, 2.7, 20], "900 K": [0.025, 0.25, 2.4, 18]}, "conductivity_over_relaxation_time_by_axis_1e18_per_ohm_m_s": {"best conducting": {"300 K": [0.037, 0.37, 3.5, 26], "600 K": [0.034, 0.34, 3.3, 24], "900 K": [0.03, 0.3, 2.9, 22]}, "second": {"300 K": [0.033, 0.33, 3.1, 24], "600 K": [0.031, 0.31, 3.0, 22], "900 K": [0.028, 0.27, 2.7, 20]}, "third": {"300 K": [0.023, 0.23, 2.2, 13], "600 K": [0.021, 0.21, 2.0, 12], "900 K": [0.018, 0.17, 1.7, 11]}}, "fermi_level_above_the_conduction_band_bottom_eV": {"300 K": [-0.08, -0.02, 0.08, 0.33], "600 K": [-0.21, -0.09, 0.05, 0.3], "900 K": [-0.38, -0.2, -0.01, 0.26]}, "conductivity_mass_in_electron_masses": {"300 K": [0.91, 0.91, 0.96, 1.3], "600 K": [0.99, 0.99, 1.0, 1.4], "900 K": [1.1, 1.1, 1.2, 1.6]}, "seebeck_mass_in_electron_masses": {"300 K": [0.88, 0.88, 0.89, 1.4], "600 K": [0.92, 0.92, 0.94, 1.4], "900 K": [1.0, 1.0, 1.0, 1.3]}, "highest_power_factor_over_relaxation_time_1e10_W_per_m_K2_s": {"300 K": 3.8, "600 K": 12, "900 K": 21}, "doping_at_that_power_factor_per_cm3": {"300 K": 7e+19, "600 K": 1e+21, "900 K": 8e+20}, "seebeck_coefficient_at_that_power_factor_microvolt_per_K": {"300 K": -136, "600 K": -78, "900 K": -119}, "with_a_coefficient_of_at_least_100_microvolt_per_K": {"highest_power_factor_over_relaxation_time_1e10_W_per_m_K2_s": {"600 K": 11}, "doping_at_that_power_factor_per_cm3": {"600 K": 4e+20}, "seebeck_coefficient_at_that_power_factor_microvolt_per_K": {"600 K": -101}}, "gap_of_these_bands_eV": 3.93}, "structure": {"cell": {"a": 4.511, "b": 4.8, "c": 7.401, "alpha": 70.74, "beta": 73.52, "gamma": 90.17}, "sites": [["Ba", "1a", 0, 0, 0], ["In", "1a", 0.63, 0.7345, 0.6176], ["B", "1a", 0.2752, 0.3627, 0.2911], ["F", "1a", 0.1318, 0.5813, 0.8339], ["F", "1a", 0.2669, 0.202, 0.4864], ["F", "1a", 0.3943, 0.6591, 0.2364], ["F", "1a", 0.4608, 0.2396, 0.1544], ["F", "1a", 0.589, 1.0221, 0.8134], ["F", "1a", 0.9752, 0.361, 0.2693]], "relaxed_in": "r²SCAN", "starting_structure": "a calculated one from the Alexandria database"}, "ground_state": {"method": "r²SCAN", "program": "dft", "energy_above_hull_meV_per_atom": 52, "magnetic_order": "none"}, "notes_on_the_results": {"notes": ["The bands have a gap of 3.93 eV, against a gap of 3.95 eV without spin–orbit coupling.", "Within 0.3 eV of their bottom, the conduction bands have minima at the zone-boundary point k = (0, 0, 0.5) (one valley). Here k is in the reciprocal axes of the conventional cell. Valleys with a barrier of under 15 meV between them count as one.", "The highest power factor is sought among the dopings of 10¹⁷ to 10²¹ per cm³ that give the coefficient the carriers' own sign, and leave the Fermi level within 0.5 eV of the gap. At 600 K it is still rising at one of those limits. At 600 K its coefficient is under 100 μV/K in size, so the carriers' own conduction of heat would leave a poor thermoelectric.", "The remaining notes are on the crystal's structure and ground state.", "The crystal's relaxation moved far from the starting structure."]}, "run_times": {"this_property": ["r²SCAN+SOC single point with band energies, 2 runs (9 atoms, 72 k-points): 19 s (bands at 141 k-points) and 32 s (bands at 161 k-points) on 16 vCPUs (AMD EPYC).", "BoltzTraP2, band interpolation and Boltzmann transport (9 atoms, 6 bands, 262 irreducible k-points): 7 s on 4 vCPUs (AMD EPYC).", "BoltzTraP2, band interpolation and search for valleys (9 atoms, 6 bands, 262 irreducible k-points): 3 s on 4 vCPUs (AMD EPYC).", "Together these used 14 vCPU-minutes."]}}